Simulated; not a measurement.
{"subject": "A step of wet etching: the Si–N bond of Si(NH₂)₃–NHSiH₃, attacked in water by F⁻, with 3 further water molecules", "context": "The cluster is a free molecule that stands for one site of silicon nitride, with no lattice to hold it. The etchant is met in ammonium fluoride and buffered HF. Clusters and etchants are crossed systematically, so this needn't be a workable etch, and one step's rate isn't a film's etch rate.", "cluster_smiles": "N[Si:1](N)(N)[NH:2][SiH3]", "etchant_smiles": "[F-:3]", "numbered_atoms": "1 is the centre, 2 leaves it, and 3 or an atom like it attacks. Protons on N, O, S and halogens are free to move, so the names are of the starting forms.", "total_charge": -1, "method": {"search": "A learned potential (OrbMol-v2), with a correction for the solvent that we fitted to DFT, searched at random for the complexes, intermediates and saddles, with protons passing directly or by way of the other molecules. It kept only paths on which the named etchant breaks the named bond, though a water may bind the centre too, and which leave the cluster's other bonds whole. So an attack by another of the molecules, on another bond or on a capping group may be faster. Most of that search ran on a quicker network that we taught to copy the potential, which then refined the lowest. All structures are closed shells, so no path by way of radicals, or of the solid's own electrons and holes, was searched.", "structures_and_vibrations": "B3LYP-D4 in PySCF, in a C-PCM continuum of water with SMD's radii (but at least 2 Å for metals), then converged the lowest candidates, followed each saddle downhill to both its ends by relaxations in short steps, and gave the vibrations, by differences of its forces. Its basis is def2-SVP on H to F, and def2-TZVP on heavier atoms without the main groups' f functions, with diffuse functions on N, chalcogens and halogens. Every structure, vibration and energy here is from DFT or beyond. ", "energies": "Final energies are single points by PySCF, in the def2-TZVPD basis with density fitting, in SMD's continuum of water at 25 °C, with SMD18's radii for Br and I and at least 2 Å for each metal. Elements past Kr have def2's scalar-relativistic core potentials, and there is no other relativity, no spin–orbit coupling and no counterpoise correction. The second continuum is C-PCM, with 1.2 times the van der Waals radii (1.32 Å for H, and at least 2.4 Å for metals) and no surface tensions. The values in a vacuum are on the same structures. There most ions with two or more negative charges don't bind their last electrons, which only the basis holds in. CCSD(T) is a composite estimate of its basis limit in a vacuum, with ωB97M-V's solvation energy added: Hartree–Fock in quadruple zeta, MP2's correlation extrapolated from triple and quadruple zeta (both by PySCF), and Psi4's DLPNO-CCSD(T) less its local MP2 in triple zeta, with its normal cut-offs, but for a tight one on pairs and looser ones on triples. The bases are jun-cc-pV(n+d)Z for H, B to F and Al to Cl, cc-pwCVnZ for the d block, and aug-cc-pwCVnZ less its highest diffuse shell for the heavier p block, with core potentials from Cu on. The d block's outer cores and the heavier p block's d shells are correlated, and other cores are frozen. On 14 small reactions of ours, the local approximation was 0.014 eV (0.6% of their mean size) from canonical CCSD(T) on average, and at most 0.04 eV (3%), and bound every complex a little too weakly.", "charges_and_bond_orders": "Charges, Wiberg's bond orders (both in intrinsic atomic orbitals) and frontier levels are ωB97M-V's in SMD. Atoms are numbered by their lines in that point's own structure, and angles are in degrees.", "free_energies": "A free energy adds to each method's energy the zero-point and thermal terms of a rigid rotor and harmonic oscillator, with Grimme's free-rotor entropy for soft modes, at 1 mol/L. Each state is the lowest arrangement that was found for it, with no symmetry number or entropy of conformers, so values are for one bond. Changes of conformer and of hydrogen bonds, the moves of protons away from an intermediate's centre or within the reactants' and products' complexes, and a metal's uptake of water are all taken to be fast.", "barriers_and_rates": "The barrier is the largest rise in free energy along the path, from the separate reactants, their complex, or any intermediate that is reached before that rise's top. B3LYP-D4, with estimated thermal terms, judges which minima off the path are so reached. But where such a minimum seemed deep enough to raise the barrier, and its way in lay within about 30 kJ/mol of that top, ωB97M-V at 25 °C settles it for all methods. Every method's barrier is along the path that is lowest by ωB97M-V, which needn't be its own lowest. Rates are Eyring's, with no tunnelling or recrossing. The continuum is that of pure water at 25 °C at every temperature, which is a rough stand-in for a hot or concentrated bath, and its own entropy is counted in the energy. Bringing molecules together costs a gas's entropy here, so a barrier from the separate reactants probably grows too fast with temperature, by roughly 15 kJ/mol in 100 K, and these rates give no reliable activation energy."}, "known_errors": "These calculations missed their check against measurements, in every method. On 31 measured rates of molecules in water, ωB97M-V's barriers are 13 kJ/mol (17%) off on average, which is over a hundredfold in rate. It orders 49 of 53 clearly different pairs of molecules' rates rightly, but its differences are about as far off as the measured ones are large. Against 19 etch rates of Si, Ge and their compounds, each taken as one site's barrier, it's 27 kJ/mol (30%) off, and orders only 16 of 21 clear pairs rightly, so it doesn't predict selectivities. Its 22 activation energies are 30 kJ/mol (51%) too low on average. No molecule tested an oxidation, fluoride's attack on Si, or any bond of Si or Ge but Si–O, and nothing tested HfO₂, ZrO₂, a low-k film or any III–V compound but AlN. For Si–N bonds, ωB97M-V's barriers are 38 kJ/mol (40%) too low on average against six etch rates of silicon nitride, and they wrongly make it faster than silica in dilute HF. In our own tests, three new searches in place of the one, with an earlier and less thorough way of following them up, moved 102 barriers by 4 kJ/mol (6%) on average, 13 of them by over 10, and by at most 26. Converging and vibrating the structures again in a triple-zeta basis on every atom moved 21 smaller cases' barriers by 1.2 kJ/mol (1.4%) on average, and by at most 4. The forces leave out the grid's response. Adding it, on a finer grid, moved 34 structures' free energies by 0.3 kJ/mol on average (0.4% of a typical barrier), and by at most 3.", "separate_reactants": {"about": "The zero of every level is the cluster alone at 1 mol/L, and the etchant together with its waters at 1 mol/L, each in the continuum.", "cluster": {"centre": "Si2", "centre's_charge": 1.74, "centre's_neighbours": [{"atoms": "Si2–N5", "group": "NH(Si), which leaves", "length_ang": 1.733, "bond_order": 0.74, "charge": -1.2, "hydrogen_bonds_accepted": 0}, {"atoms": "Si2–N1", "group": "NH₂", "length_ang": 1.723, "bond_order": 0.79, "charge": -1.05, "hydrogen_bonds_accepted": 0, "angle_from_the_leaving_atom": 103}, {"atoms": "Si2–N3", "group": "NH₂", "length_ang": 1.719, "bond_order": 0.81, "charge": -1.06, "hydrogen_bonds_accepted": 0, "angle_from_the_leaving_atom": 121}, {"atoms": "Si2–N4", "group": "NH₂", "length_ang": 1.72, "bond_order": 0.81, "charge": -1.05, "hydrogen_bonds_accepted": 0, "angle_from_the_leaving_atom": 104}], "highest_filled_eV": -9.282, "lowest_empty_eV": 0.824}, "etchant_with_its_waters": {"molecules": "F⁻ + 3 H₂O", "highest_filled_eV": -11.043, "imaginary_modes_counted_as_real_per_cm": ["44i"]}}, "mechanism": "associative: the centre takes a new group, and the bond breaks afterwards", "lowest_path_found": [{"point": "the reactants' complex", "molecules": "Si₂H₁₀N₄ + F⁻ + 3 H₂O", "free_energy_at_25_C_kJ_per_mol": {"ωB97M-V": 25.4, "PBE0-D3(BJ)": 20.4, "r²SCAN-D4": 18.4, "LC-ωPBE-D3(BJ)": 27.4, "CCSD(T)": 27.4, "ωB97M-V in C-PCM": 31.2}, "energy_without_thermal_terms_by_ωB97M-V_kJ_per_mol": -41.7, "centre": "Si2", "centre's_charge": 1.75, "centre's_neighbours": [{"atoms": "Si2–N5", "group": "NH(Si), which leaves", "length_ang": 1.719, "bond_order": 0.78, "charge": -1.2, "hydrogen_bonds_accepted": 0}, {"atoms": "Si2–N1", "group": "NH₂", "length_ang": 1.72, "bond_order": 0.81, "charge": -1.05, "hydrogen_bonds_accepted": 0, "angle_from_the_leaving_atom": 104}, {"atoms": "Si2–N3", "group": "NH₂", "length_ang": 1.733, "bond_order": 0.77, "charge": -1.03, "hydrogen_bonds_accepted": 1, "angle_from_the_leaving_atom": 115}, {"atoms": "Si2–N4", "group": "NH₂", "length_ang": 1.738, "bond_order": 0.76, "charge": -1.02, "hydrogen_bonds_accepted": 1, "angle_from_the_leaving_atom": 106}]}, {"point": "saddle 1", "what": "Between the two ends of its descents, Si2–F7 forms.", "unstable_mode_per_cm": "140i", "that_mode_mostly_changes": ["Si2–F7"], "free_energy_at_25_C_kJ_per_mol": {"ωB97M-V": 67.9, "PBE0-D3(BJ)": 68.1, "r²SCAN-D4": 61.3, "LC-ωPBE-D3(BJ)": 72.5, "CCSD(T)": 74.9, "ωB97M-V in C-PCM": 73.0}, "energy_without_thermal_terms_by_ωB97M-V_kJ_per_mol": -5.0, "centre": "Si2", "centre's_charge": 1.73, "centre's_neighbours": [{"atoms": "Si2–N5", "group": "NH(Si), which leaves", "length_ang": 1.734, "bond_order": 0.75, "charge": -1.19, "hydrogen_bonds_accepted": 0}, {"atoms": "Si2–N1", "group": "NH₂", "length_ang": 1.755, "bond_order": 0.72, "charge": -1.0, "hydrogen_bonds_accepted": 1, "angle_from_the_leaving_atom": 116}, {"atoms": "Si2–N3", "group": "NH₂", "length_ang": 1.726, "bond_order": 0.8, "charge": -1.05, "hydrogen_bonds_accepted": 0, "angle_from_the_leaving_atom": 116}, {"atoms": "Si2–N4", "group": "NH₂", "length_ang": 1.773, "bond_order": 0.7, "charge": -1.01, "hydrogen_bonds_accepted": 1, "angle_from_the_leaving_atom": 105}, {"atoms": "Si2–F7", "group": "F", "length_ang": 2.382, "bond_order": 0.15, "charge": -0.75, "hydrogen_bonds_accepted": 1, "angle_from_the_leaving_atom": 78}], "other_imaginary_modes_counted_as_real_per_cm": ["84i"]}, {"point": "intermediate 1", "what": "an adduct", "molecules": "Si₂H₁₀N₄F⁻ + 3 H₂O", "free_energy_at_25_C_kJ_per_mol": {"ωB97M-V": 49.9, "PBE0-D3(BJ)": 46.7, "r²SCAN-D4": 37.8, "LC-ωPBE-D3(BJ)": 56.8, "CCSD(T)": 51.0, "ωB97M-V in C-PCM": 48.8}, "energy_without_thermal_terms_by_ωB97M-V_kJ_per_mol": -36.4, "centre": "Si2", "centre's_charge": 1.74, "centre's_neighbours": [{"atoms": "Si2–N5", "group": "NH(Si), which leaves", "length_ang": 1.762, "bond_order": 0.72, "charge": -1.18, "hydrogen_bonds_accepted": 0}, {"atoms": "Si2–N1", "group": "NH₂", "length_ang": 1.842, "bond_order": 0.61, "charge": -1.0, "hydrogen_bonds_accepted": 1, "angle_from_the_leaving_atom": 97}, {"atoms": "Si2–N3", "group": "NH₂", "length_ang": 1.78, "bond_order": 0.7, "charge": -0.99, "hydrogen_bonds_accepted": 1, "angle_from_the_leaving_atom": 119}, {"atoms": "Si2–N4", "group": "NH₂", "length_ang": 1.773, "bond_order": 0.71, "charge": -0.99, "hydrogen_bonds_accepted": 1, "angle_from_the_leaving_atom": 120}, {"atoms": "Si2–F7", "group": "F", "length_ang": 1.811, "bond_order": 0.39, "charge": -0.68, "hydrogen_bonds_accepted": 0, "angle_from_the_leaving_atom": 86}]}, {"point": "saddle 2", "what": "Between the two ends of its descents, H23 moves from O9 to N5.", "unstable_mode_per_cm": "760i", "that_mode_mostly_changes": ["O9–H23", "N5–H23"], "free_energy_at_25_C_kJ_per_mol": {"ωB97M-V": 77.6, "PBE0-D3(BJ)": 68.9, "r²SCAN-D4": 59.0, "LC-ωPBE-D3(BJ)": 79.3, "CCSD(T)": 80.4, "ωB97M-V in C-PCM": 83.9}, "energy_without_thermal_terms_by_ωB97M-V_kJ_per_mol": 6.9, "centre": "Si2", "centre's_charge": 1.75, "centre's_neighbours": [{"atoms": "Si2–N5", "group": "NH₂(Si), which leaves", "length_ang": 1.984, "bond_order": 0.45, "charge": -1.03, "hydrogen_bonds_accepted": 0}, {"atoms": "Si2–N1", "group": "NH₂", "length_ang": 1.767, "bond_order": 0.72, "charge": -1.0, "hydrogen_bonds_accepted": 1, "angle_from_the_leaving_atom": 89}, {"atoms": "Si2–N3", "group": "NH₂", "length_ang": 1.735, "bond_order": 0.79, "charge": -1.04, "hydrogen_bonds_accepted": 0, "angle_from_the_leaving_atom": 91}, {"atoms": "Si2–N4", "group": "NH₂", "length_ang": 1.763, "bond_order": 0.72, "charge": -1.01, "hydrogen_bonds_accepted": 1, "angle_from_the_leaving_atom": 90}, {"atoms": "Si2–F7", "group": "F", "length_ang": 1.748, "bond_order": 0.45, "charge": -0.68, "hydrogen_bonds_accepted": 0, "angle_from_the_leaving_atom": 178}], "other_changing_bonds": [{"atoms": "N5–H23", "length_ang": 1.208, "bond_order": 0.53}, {"atoms": "O9–H23", "length_ang": 1.338, "bond_order": 0.33}]}, {"point": "intermediate 2", "what": "an adduct", "molecules": "Si₂H₁₁N₄F + OH⁻ + 2 H₂O", "free_energy_at_25_C_kJ_per_mol": {"ωB97M-V": 72.3, "PBE0-D3(BJ)": 71.7, "r²SCAN-D4": 62.9, "LC-ωPBE-D3(BJ)": 76.3, "CCSD(T)": 76.1, "ωB97M-V in C-PCM": 75.1}, "energy_without_thermal_terms_by_ωB97M-V_kJ_per_mol": -2.4, "centre": "Si2", "centre's_charge": 1.76, "centre's_neighbours": [{"atoms": "Si2–N5", "group": "NH₂(Si), which leaves", "length_ang": 2.051, "bond_order": 0.38, "charge": -0.97, "hydrogen_bonds_accepted": 0}, {"atoms": "Si2–N1", "group": "NH₂", "length_ang": 1.727, "bond_order": 0.79, "charge": -1.05, "hydrogen_bonds_accepted": 0, "angle_from_the_leaving_atom": 88}, {"atoms": "Si2–N3", "group": "NH₂", "length_ang": 1.745, "bond_order": 0.76, "charge": -1.05, "hydrogen_bonds_accepted": 0, "angle_from_the_leaving_atom": 88}, {"atoms": "Si2–N4", "group": "NH₂", "length_ang": 1.763, "bond_order": 0.71, "charge": -1.02, "hydrogen_bonds_accepted": 1, "angle_from_the_leaving_atom": 89}, {"atoms": "Si2–F7", "group": "F", "length_ang": 1.728, "bond_order": 0.47, "charge": -0.67, "hydrogen_bonds_accepted": 0, "angle_from_the_leaving_atom": 179}]}, {"point": "saddle 3", "what": "Between the two ends of its descents, Si2–N5 breaks.", "unstable_mode_per_cm": "152i", "that_mode_mostly_changes": ["Si2–N5"], "free_energy_at_25_C_kJ_per_mol": {"ωB97M-V": 85.3, "PBE0-D3(BJ)": 85.6, "r²SCAN-D4": 77.5, "LC-ωPBE-D3(BJ)": 93.7, "CCSD(T)": 92.0, "ωB97M-V in C-PCM": 94.1}, "energy_without_thermal_terms_by_ωB97M-V_kJ_per_mol": 12.7, "centre": "Si2", "centre's_charge": 1.8, "centre's_neighbours": [{"atoms": "Si2–N5", "group": "NH₂(Si), which leaves", "length_ang": 2.42, "bond_order": 0.21, "charge": -0.99, "hydrogen_bonds_accepted": 0}, {"atoms": "Si2–N1", "group": "NH₂", "length_ang": 1.746, "bond_order": 0.73, "charge": -1.03, "hydrogen_bonds_accepted": 1, "angle_from_the_leaving_atom": 86}, {"atoms": "Si2–N3", "group": "NH₂", "length_ang": 1.709, "bond_order": 0.83, "charge": -1.04, "hydrogen_bonds_accepted": 0, "angle_from_the_leaving_atom": 82}, {"atoms": "Si2–N4", "group": "NH₂", "length_ang": 1.73, "bond_order": 0.79, "charge": -1.01, "hydrogen_bonds_accepted": 1, "angle_from_the_leaving_atom": 82}, {"atoms": "Si2–F7", "group": "F", "length_ang": 1.69, "bond_order": 0.52, "charge": -0.64, "hydrogen_bonds_accepted": 0, "angle_from_the_leaving_atom": 174}], "other_imaginary_modes_counted_as_real_per_cm": ["19i"]}, {"point": "the products' complex", "molecules": "SiH₇N₃OF⁻ + SiH₅N + 2 H₂O", "free_energy_at_25_C_kJ_per_mol": {"ωB97M-V": 9.0, "PBE0-D3(BJ)": 13.6, "r²SCAN-D4": -1.4, "LC-ωPBE-D3(BJ)": 16.5, "CCSD(T)": 13.0, "ωB97M-V in C-PCM": 9.5}, "energy_without_thermal_terms_by_ωB97M-V_kJ_per_mol": -56.9, "centre": "Si2", "centre's_charge": 1.77, "centre's_neighbours": [{"atoms": "Si2–N5", "group": "NH₂(Si), which leaves", "length_ang": 3.79, "bond_order": 0, "charge": -1.06, "hydrogen_bonds_accepted": 0}, {"atoms": "Si2–N1", "group": "NH₂", "length_ang": 1.747, "bond_order": 0.75, "charge": -1.05, "hydrogen_bonds_accepted": 0}, {"atoms": "Si2–N3", "group": "NH₂", "length_ang": 1.749, "bond_order": 0.76, "charge": -1.06, "hydrogen_bonds_accepted": 0}, {"atoms": "Si2–N4", "group": "NH₃", "length_ang": 2.129, "bond_order": 0.32, "charge": -0.77, "hydrogen_bonds_accepted": 0}, {"atoms": "Si2–F7", "group": "F", "length_ang": 1.735, "bond_order": 0.47, "charge": -0.67, "hydrogen_bonds_accepted": 0}, {"atoms": "Si2–O10", "group": "O", "length_ang": 1.624, "bond_order": 0.84, "charge": -1.06, "hydrogen_bonds_accepted": 3}]}], "barrier": {"at_25_C_kJ_per_mol": {"ωB97M-V": 85.3, "PBE0-D3(BJ)": 85.6, "r²SCAN-D4": 77.5, "LC-ωPBE-D3(BJ)": 93.7, "CCSD(T)": 92.0, "ωB97M-V in C-PCM": 94.1}, "range_over_the_methods_kJ_per_mol": 16.6, "that_range_as_percent_of_ωB97M-V's_barrier": 19, "by_ωB97M-V_it_runs": "from the separate reactants to saddle 3", "its_parts_by_ωB97M-V_kJ_per_mol": {"energy_in_a_vacuum": 2.6, "the_continuum": 10.2, "zero_point_energy": 12.7, "thermal_enthalpy": -5.4, "minus_T_times_entropy": 65.3}, "the_same_rise_by_the_structures'_B3LYP-D4_kJ_per_mol": 99.0}, "rates": [{"celsius": 25, "barrier_by_ωB97M-V_kJ_per_mol": 85.3, "log10_of_the_rate_per_second_with_1_mol_per_L_of_etchant": {"ωB97M-V": -2.2, "PBE0-D3(BJ)": -2.2, "r²SCAN-D4": -0.8, "LC-ωPBE-D3(BJ)": -3.6, "CCSD(T)": -3.3, "ωB97M-V in C-PCM": -3.7}, "log10_of_the_dilute_rate_constant_from_the_separate_reactants_by_ωB97M-V_L_per_mol_s": -2.2}, {"celsius": 80, "barrier_by_ωB97M-V_kJ_per_mol": 97.0, "log10_of_the_rate_per_second_with_1_mol_per_L_of_etchant": {"ωB97M-V": -1.5, "PBE0-D3(BJ)": -1.5, "r²SCAN-D4": -0.3, "LC-ωPBE-D3(BJ)": -2.7, "CCSD(T)": -2.5, "ωB97M-V in C-PCM": -2.8}}], "net_reaction": {"about": "That bond's reaction with the neutral reagent, between separate molecules in the continuum with no explicit water, each at 1 mol/L but for water, which is pure. Against eight measured equilibria, ωB97M-V's net reactions are 28 kJ/mol (109%) too favourable for the four in which HF replaces a borate's OH, and 6 (47%) off on average for the rest. Against the NBS tables (Wagman et al., J. Phys. Chem. Ref. Data 11, Suppl. 2, 1982), ωB97M-V in SMD hydrates a lone HF 14 kJ/mol (43%) too weakly, and a water 4 kJ/mol (16%) too strongly, which by itself makes the side with HF too high.", "smiles": "F + N[Si](N)(N)N[SiH3] >> N[SiH3] + N[Si](N)(N)F", "free_energy_at_25_C_kJ_per_mol": {"ωB97M-V": -86.1, "PBE0-D3(BJ)": -81.1, "r²SCAN-D4": -89.2, "LC-ωPBE-D3(BJ)": -81.9, "CCSD(T)": -83.0, "ωB97M-V in C-PCM": -86.6}, "energy_without_thermal_terms_by_ωB97M-V_kJ_per_mol": -73.3}, "starts_in_the_search": 9326, "series": ["Si–NHSiH₃, with NH₂ or OH on the centre, in which what changes is the number of OH groups on the centre", "Si–NHSiH₃, with NH₂ or F on the centre, in which what changes is the number of F groups on the centre", "Si–NHSiH₃, with NH₂ or H on the centre, in which what changes is the number of H groups on the centre", "Si–NHSiH₃, with NH₂ or CH₃ on the centre, in which what changes is the number of CH₃ groups on the centre", "Si–NHSiH₃, with NH₂ or SiH₃ on the centre, in which what changes is the number of SiH₃ groups on the centre", "Si–NHSiH₃, with NH₂ or OSiH₃ on the centre, in which what changes is the number of OSiH₃ groups on the centre", "Si(NH₂)–NHSiH₃, with NH₂ or NHSiH₃ on the centre, in which what changes is the number of NHSiH₃ groups on the centre", "Si(NH₂)₃ bound to N, in which what changes is the group that leaves", "Si(NH₂)₃ bound to SiH₃ through a bridge, in which what changes is the bridge", "Si(NH₂)₃–NHSiH₃ with each etchant"], "structures_ang": {"the separate cluster": ["N -0.501 1.489 0.628", "Si 0.413 0.029 0.599", "N 2.025 0.571 0.354", "N 0.536 -1.035 1.945", "N -0.399 -0.903 -0.616", "Si -1.293 -0.331 -1.976", "H -0.137 2.301 1.121", "H -1.515 1.454 0.710", "H 2.795 -0.093 0.399", "H 2.219 1.297 -0.332", "H -0.263 -1.604 2.216", "H 1.068 -0.753 2.766", "H -0.229 -1.908 -0.598", "H -1.598 -1.494 -2.849", "H -0.539 0.672 -2.774", "H -2.581 0.309 -1.592"], "the reactants' complex": ["N 1.745 -0.690 -2.382", "Si 1.316 -0.027 -0.853", "N 1.235 1.695 -1.036", "N 2.346 -0.236 0.531", "N -0.173 -0.791 -0.461", "Si -1.292 -1.554 -1.527", "F -1.485 0.345 1.887", "O -1.254 2.450 0.288", "O -3.638 -1.064 2.098", "O 0.941 0.719 2.857", "H 1.776 -1.700 -2.511", "H 2.486 -0.247 -2.922", "H 1.112 2.075 -1.974", "H 1.905 2.266 -0.523", "H 3.257 0.223 0.498", "H 2.482 -1.199 0.842", "H -0.587 -0.510 0.439", "H -2.456 -2.010 -0.725", "H -1.804 -0.665 -2.608", "H -0.692 -2.737 -2.200", "H -1.388 1.682 0.899", "H -0.418 2.226 -0.186", "H -4.085 -0.757 2.899", "H -2.809 -0.508 2.037", "H 0.008 0.583 2.553", "H 1.476 0.431 2.078"], "saddle 1": ["N 0.676 -1.232 0.132", "Si 0.045 0.317 -0.398", "N -1.528 0.772 0.151", "N 1.024 1.382 0.627", "N 0.437 0.789 -2.020", "Si 1.431 2.086 -2.545", "F -1.292 -1.184 -1.676", "O -0.652 -1.904 2.455", "O 0.605 0.569 3.302", "O -2.373 -3.022 -0.286", "H 1.658 -1.216 0.414", "H 0.539 -1.988 -0.536", "H -2.309 0.207 -0.169", "H -1.625 0.990 1.141", "H 2.037 1.312 0.524", "H 0.778 2.372 0.607", "H -0.035 0.239 -2.736", "H 2.846 1.958 -2.098", "H 0.968 3.418 -2.065", "H 1.421 2.106 -4.032", "H -1.555 -1.566 2.356", "H -0.199 -1.685 1.582", "H 0.763 0.886 2.369", "H 0.169 -0.297 3.171", "H -1.936 -2.288 -0.825", "H -1.893 -3.024 0.555"], "intermediate 1": ["N 0.136 -1.617 0.865", "Si 0.626 -0.050 0.029", "N -0.365 -0.431 -1.399", "N -0.057 0.924 1.345", "N 2.360 -0.358 -0.026", "Si 3.562 0.677 -0.678", "F 0.998 1.517 -0.798", "O -2.808 1.250 1.071", "O -2.781 0.835 -1.685", "O -2.570 -1.634 1.336", "H 0.386 -2.452 0.331", "H 0.572 -1.738 1.782", "H -0.586 -1.418 -1.524", "H 0.024 -0.079 -2.273", "H -0.079 0.478 2.261", "H 0.335 1.859 1.444", "H 2.684 -1.237 0.372", "H 3.685 1.999 -0.004", "H 3.434 0.948 -2.137", "H 4.879 -0.006 -0.497", "H -2.943 1.183 0.099", "H -1.811 1.181 1.161", "H -1.902 0.348 -1.559", "H -3.409 0.151 -1.960", "H -2.796 -0.683 1.290", "H -1.573 -1.647 1.155"], "saddle 2": ["N -1.059 -0.642 -1.494", "Si -0.394 0.868 -0.861", "N 0.546 1.904 -1.887", "N -0.748 1.260 0.821", "N 1.233 -0.121 -0.301", "Si 2.575 0.627 0.563", "F -1.857 1.684 -1.358", "O -2.955 -1.814 0.216", "O 0.688 -2.181 1.090", "O -1.323 -1.038 2.380", "H -1.671 -0.514 -2.298", "H -0.411 -1.400 -1.701", "H 1.559 1.955 -1.886", "H 0.126 2.718 -2.326", "H -1.441 1.998 0.939", "H 0.033 1.460 1.442", "H 1.610 -0.528 -1.165", "H 2.072 1.144 1.857", "H 3.627 -0.386 0.821", "H 3.171 1.743 -0.211", "H -2.297 -1.402 -0.411", "H -2.536 -1.640 1.087", "H 0.933 -1.100 0.340", "H 0.330 -2.854 0.493", "H -0.566 -1.558 1.965", "H -1.244 -0.180 1.886"], "intermediate 2": ["N -0.889 1.170 0.979", "Si -0.873 1.105 -0.747", "N 0.112 2.217 -1.663", "N -1.737 -0.193 -1.569", "N 0.756 -0.133 -0.613", "Si 2.315 0.552 -0.080", "F -2.244 2.154 -0.832", "O -2.359 -2.178 0.385", "O 0.183 -2.214 1.128", "O 0.868 -0.704 3.098", "H -1.669 1.608 1.457", "H -0.358 0.564 1.597", "H -0.370 2.987 -2.122", "H 0.863 1.884 -2.262", "H -2.563 0.112 -2.082", "H -1.204 -0.822 -2.169", "H 0.894 -0.558 -1.537", "H 2.100 1.574 0.959", "H 3.152 -0.544 0.466", "H 2.992 1.133 -1.260", "H -2.263 -1.464 -0.296", "H -1.411 -2.280 0.705", "H 0.509 -0.952 0.021", "H 0.717 -3.007 0.982", "H 0.647 -1.349 2.332", "H 1.834 -0.661 3.123"], "saddle 3": ["N -0.925 1.314 1.230", "Si -0.877 1.312 -0.515", "N 0.234 2.389 -1.242", "N -1.521 -0.138 -1.205", "N 1.103 -0.060 -0.279", "Si 2.013 -0.574 -1.686", "F -2.238 2.248 -0.869", "O -2.128 -2.045 0.914", "O 0.426 -2.297 1.451", "O 0.750 -0.197 3.009", "H -0.893 2.260 1.616", "H -1.766 0.867 1.602", "H 1.242 2.341 -1.150", "H -0.082 3.320 -1.504", "H -2.335 -0.006 -1.804", "H -0.905 -0.829 -1.622", "H 0.811 -0.878 0.300", "H 1.070 -1.223 -2.630", "H 2.631 0.612 -2.323", "H 3.085 -1.549 -1.355", "H -2.052 -1.361 0.211", "H -1.160 -2.229 1.143", "H 1.660 0.526 0.349", "H 0.916 -3.131 1.441", "H 0.711 -1.068 2.507", "H 0.232 0.398 2.412"], "the products' complex": ["N -0.541 -0.643 1.948", "Si 0.825 0.119 1.169", "N 1.748 1.303 2.066", "N -0.519 1.722 0.775", "N -1.476 -0.500 -1.778", "Si -2.590 -1.560 -1.021", "F 1.873 -1.157 1.701", "O 1.403 2.009 -1.942", "O 1.707 -2.321 -1.449", "O 1.053 -0.047 -0.430", "H -0.469 -1.637 2.149", "H -1.497 -0.404 1.703", "H 2.700 1.050 2.319", "H 1.706 2.289 1.822", "H -0.926 2.157 1.607", "H -0.051 2.459 0.243", "H -0.575 -0.303 -1.307", "H -3.647 -1.936 -1.998", "H -1.865 -2.780 -0.585", "H -3.302 -1.024 0.180", "H 2.302 2.325 -1.773", "H -1.825 0.324 -2.265", "H 1.287 1.201 -1.325", "H 2.505 -2.620 -0.991", "H -1.295 1.402 0.190", "H 1.469 -1.429 -1.007"]}, "run_times": ["search by a learned potential (OrbMol-v2) plus a model of solvation (26 atoms): 927 s on 32 vCPUs (AMD EPYC).", "convergence of saddles, with the descents to their ends, by B3LYP-D4 in C-PCM water, in PySCF, 4 runs (26 atoms): 332 to 552 s each on 8 vCPUs (AMD EPYC).", "relaxation of the lowest candidates by B3LYP-D4 in C-PCM water, in PySCF, 4 runs (26 atoms): 250 to 498 s each on 8 vCPUs (AMD EPYC, Intel Xeon).", "vibrations by B3LYP-D4 in C-PCM water, in PySCF, 8 runs (16 to 26 atoms): 174 to 902 s each on 16 vCPUs (AMD EPYC, Intel Xeon).", "search by a learned potential (OrbMol-v2) plus a model of solvation, 3 runs (10 to 16 atoms): 122 to 227 s each on 16 vCPUs (AMD EPYC, Intel Xeon).", "relaxation of the lowest candidates by B3LYP-D4 in C-PCM water, in PySCF, 5 runs (2 to 16 atoms): 12 to 183 s each on 4 vCPUs (AMD EPYC, Intel Xeon).", "vibrations by B3LYP-D4 in C-PCM water, in PySCF, 4 runs (2 to 11 atoms): 7 to 154 s each on 4 vCPUs (AMD EPYC, Intel Xeon).", "search by a learned potential (OrbMol-v2) plus a model of solvation, 2 runs (2 to 7 atoms): 11 to 22 s each on 4 vCPUs (AMD EPYC).", "def2-TZVPD single points in PySCF, in four functionals in SMD water, and in ωB97M-V also in C-PCM and a vacuum, 12 runs (2 to 26 atoms): 11 to 731 s each on 4 vCPUs (AMD EPYC, Intel Xeon)."]}